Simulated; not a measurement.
{"formula": "AcAlIO6", "space_group": "P312", "property": "electric field gradients and quadrupole couplings", "method": {"name": "r²SCAN", "program": "dft", "known_error": "In our tests on 74 crystals, none a known magnet or with a U, 83 quadrupole couplings lay typically 10% from the measured ones, but small ones can be far off, and in four salts with nearly degenerate d orbitals Fe's Mössbauer splittings were mostly 1.6 to 3 times too large."}, "notes": ["The gradients are for atoms at rest. Vzz is the tensor's principal value of largest size. A coupling is the size of eQVzz/h, for the isotope's tabulated quadrupole moment Q (Stone, IAEA, INDC(NDS)-0833, 2021).", "Spin–orbit coupling is left out, which can move the gradients at and beside I. In our tests it moved some heavy elements' by next to nothing, and Bi's in Bi₂Se₃ by over half.", "We haven't compared a gradient at Ac with measurement, so the known error doesn't cover it.", "The gradients are those of the magnetic state, whose order, uneven filling of the orbitals or slight distortion can give a site a gradient or an asymmetry that the structure's symmetry forbids. Where it makes a site's atoms differ, the largest is given. An NQR line leaves out the hyperfine field of that order, which would split it.", "The remaining notes are on the crystal's structure and ground state.", "Without a U, r²SCAN can turn an insulating oxide or halide with moments into a metal.", "r²SCAN can give a metal moments that are too large, or that the real one lacks, and can choose the wrong order."], "caution": "Some of these results are doubtful; see the notes after them.", "structure": {"cell": {"a": 5.182, "c": 5.42}, "sites": [["Al", "1a", 0, 0, 0], ["Ac", "1d", "1/3", "2/3", 0.5], ["I", "1e", "2/3", "1/3", 0], ["O", "6l", 0.3218, 0.0414, 0.7969]], "relaxed_in": "r²SCAN", "starting_structure": "a calculated one from the Alexandria database"}, "values": {"sites": {"Al": {"Vzz_1e21_V_per_m2": 0.14, "asymmetry": 0.0, "isotope": "27Al", "quadrupole_coupling_size_MHz": 0.479, "highest_NQR_line_MHz": 0.144}, "Ac": {"Vzz_1e21_V_per_m2": -27.3, "asymmetry": 0.0}, "I": {"Vzz_1e21_V_per_m2": 0.03}, "O": {"Vzz_1e21_V_per_m2": 10.3, "asymmetry": 0.23, "isotope": "17O", "quadrupole_coupling_size_MHz": 6.35, "highest_NQR_line_MHz": 1.89}}}, "ground_state": {"method": "r²SCAN", "program": "dft", "energy_above_hull_meV_per_atom": 76, "magnetic_order": "ferromagnetic", "kind_of_order_is_decided_in_this_method": false}, "notes_on_the_results": {"notes": ["By Löwdin's projections, I's p orbital along the axis of Vzz holds 0.86 electrons, and the two across it 0.85 each on average. These counts move charge from anions to cations, so they compare only between sites with like neighbours, and to about 0.03 electron. In our tests an imbalance of under 0.2 electron followed the gradient poorly.", "At Al, Ac and O, a coarser mesh of k-points may change the gradient by up to a quarter, or by 0.04 × 10²¹ V/m² where it is small.", "At I the asymmetry comes out as 0.00, with Vzz along c, and 127I's coupling and highest NQR line as 0.481 and 0.144 MHz. Only Vzz is given as a value, and it shows only that the gradient is near zero, since in a metal so small a one may be mostly the k-mesh's noise.", "The remaining notes are on the crystal's structure and ground state.", "The magnetic order is undecided, since a rougher run with opposed spins, which are slight within the atomic spheres, ended near or below parallel spins and wasn't followed up."]}, "run_times": {"this_property": ["r²SCAN single point with electric field gradients, 2 runs (9 atoms, spin-polarised): 51 s (12×12×12 k-mesh) and 2.1 min (3,840 k-points) on 16 vCPUs (Intel Xeon).", "r²SCAN single point (9 atoms, 900 k-points, spin-polarised): 42 s on 16 vCPUs (Intel Xeon).", "Together these used 58 vCPU-minutes."]}}